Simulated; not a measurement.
{"formula": "TlCaCo2Cl8", "space_group": "P-1", "property": "core-level binding energy in X-ray photoemission", "of": {"line": "Ca 2p3/2"}, "method": {"name": "r²SCAN+U (U = 2.3 eV on Co) without the valence electrons' spin–orbit coupling, with a core electron taken out of one atom in a supercell of 48 atoms, and the valence electrons relaxed (ΔSCF)", "program": "dft", "known_error": "We have set no line with a U against a measurement. Without one, r²SCAN's own energies in crystals with a gap were usually too high, by up to 1.3 eV for a 1s line and 3.8 for others."}, "notes": ["The spins were started in the crystal's antiferromagnetic order.", "Counted from the valence band's top, an energy tells as much of that top as of the atom's charge, and a spectrum that is counted from the Fermi level would lie higher.", "The energies are the calculation's own, with no measured line to set their scale. In the supercell, the DFT code's search for a lower state of the electrons was off. Satellites, vibrations and surfaces are left out.", "The remaining notes are on the crystal's structure and ground state.", "In our tests on five chlorides and bromides, the gap in r²SCAN with a U was up to 1.5 eV too narrow.", "r²SCAN+U+rVV10 can choose the wrong magnetic order, or give one to a crystal that really has none."], "caution": "Some of these results are doubtful; see the notes after them.", "values": {"binding_energy_from_the_valence_band_top_eV": 346.89, "counted_from": "the valence band's top"}, "structure": {"cell": {"a": 6.291, "b": 6.373, "c": 9.525, "alpha": 71.59, "beta": 72.47, "gamma": 60.49}, "sites": [["Tl", "1a", 0, 0, 0], ["Ca", "1h", 0.5, 0.5, 0.5], ["Co", "2i", 0.2515, 0.2471, 0.2431], ["Cl", "2i", 0.1031, 0.7901, 0.6809], ["Cl", "2i", 0.2013, 0.5749, 0.3142], ["Cl", "2i", 0.3474, 0.303, 0.9965], ["Cl", "2i", 0.4321, 0.0998, 0.672]], "relaxed_in": "r²SCAN+U+rVV10 (U = 2.3 eV on Co)", "starting_structure": "a calculated one from the Alexandria database"}, "ground_state": {"method": "r²SCAN+U+rVV10", "program": "dft", "energy_above_hull_meV_per_atom": 129, "magnetic_order": "antiferromagnetic", "kind_of_order_is_decided_in_this_method": false}, "notes_on_the_results": {"notes": ["The same calculation in plain r²SCAN gives 347.47 eV.", "The hole leaves the supercell charged. The DFT code adds 0.17 eV for its periodic images, with the electrons' permittivity of 7.0 to 25.8 that it gives in PBEsol+U.", "The DFT code warns that with the hole the electrons may not have ended in the intended state or in the lowest, so that energy is less sure.", "The remaining notes are on the crystal's structure and ground state.", "The crystal's relaxation began in space group R-3 with 12 atoms in the primitive cell, and didn't keep that symmetry.", "The magnetic order is undecided, since the lowest states are too close to rank with confidence."]}, "run_times": {"this_property": ["r²SCAN+U single point (24 atoms, 16 k-points, spin-polarised): 18 s on 16 vCPUs (Intel Xeon).", "PBEsol+U DFPT permittivity and Born charges with their ground state (24 atoms, 72 k-points, 160-point k-mesh for the density and further k-points of its own for the field's response, spin-polarised): 17 min on 32 vCPUs (Intel Xeon).", "pydefect, image-charge correction: 2 s on 4 vCPUs (AMD EPYC).", "r²SCAN+U ΔSCF core-level binding energy from a ground state and a core-hole run (48 atoms, 8 k-points, spin-polarised): 4.4 min on 16 vCPUs (Intel Xeon).", "r²SCAN+U+rVV10 single point (24 atoms, 16 k-points, spin-polarised): 21 s on 16 vCPUs (Intel Xeon).", "r²SCAN single point (24 atoms, 16 k-points, spin-polarised): 31 s on 16 vCPUs (AMD EPYC).", "r²SCAN ΔSCF core-level binding energy from a ground state and a core-hole run (48 atoms, 8 k-points, spin-polarised): 4.5 min on 16 vCPUs (Intel Xeon).", "Together these used 12 vCPU-hours."]}}